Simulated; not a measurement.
{"formula": "Ni5Rh2Cu", "space_group": "I4/mmm", "property": "magnetocrystalline anisotropy and orbital moments", "method": {"name": "r²SCAN with spin–orbit coupling, in the projected form, by second variation, summed by tetrahedra, without the spins' canting", "program": "dft", "known_error": "On 20 ferromagnetic metals in our tests, given their measured structures and orders, it had the measured easy direction for 16 and the anisotropy constant within a factor of two for 10, but another order can reverse its sign. r²SCAN has no unique form for spins that can tilt. On 60 random magnets with small cells, in the DFT code but with smearing, older PAW data and coarser k-meshes, the spin–orbit part in its multicollinear form, which we trust less, differed from the projected form's by a median of 21%, and had the other sign for 6."}, "notes": ["The anisotropy field is 2K/M, the magnetic hardness is √(K/μ₀M²), and the bound on the energy product is for a coercivity as large as that field.", "The anisotropy is for 0 K, and includes the dipolar energy. We haven't tested the orbital moments against measurements.", "An element's sites are numbered as they come in the structure.", "The remaining notes are on the crystal's structure and ground state.", "r²SCAN can give a metal moments that are too large, or that the real one lacks, and can choose the wrong order."], "caution": "The crystal's structure or ground state is in some doubt; see the notes after the results.", "structure": {"cell": {"a": 3.653, "c": 13.922}, "sites": [["Ni", "2a", 0, 0, 0], ["Ni", "8g", 0, 0.5, 0.1197], ["Rh", "4e", 0, 0, 0.2515], ["Cu", "2b", 0, 0, 0.5]], "relaxed_in": "r²SCAN", "starting_structure": "a calculated one from the Alexandria database"}, "values": {"anisotropy_constant_MJ_per_m3": 1.34, "anisotropy_energy_meV_per_magnetic_atom": 0.11, "easy_axis": "c", "direction_is_clear_of_the_k_point_error": true, "anisotropy_field_T": 5.0, "magnetic_hardness_parameter": 1.94, "bound_on_the_energy_product_kJ_per_m3": 89, "spin_magnetisation_T": 0.67, "orbital_moments_μB": {"spins along c": {"Ni1": 0.068, "Ni2": 0.054, "Rh": 0.063, "Cu": 0.002}, "spins along a": {"Ni1": 0.061, "Ni2": 0.047, "Rh": 0.066, "Cu": 0.003}}}, "ground_state": {"method": "r²SCAN", "program": "dft", "energy_above_hull_meV_per_atom": 48, "magnetic_order": "ferromagnetic"}, "notes_on_the_results": {"notes": ["Spin–orbit coupling is added to the collinear state by second variation. In r²SCAN the spin moments within atomic spheres are Ni1 0.70, Ni2 0.81, Rh 0.88 μB. The magnetic atoms are taken to be those of Ni1, Ni2 and Rh.", "The easy axis is c. Spins at right angles to it, along a, cost 0.111 meV per magnetic atom more, so K = 1.34 MJ/m³, to within about 0.04 from the k-points and how they are summed.", "In meV per magnetic atom, the energy along a less that along c is made of +0.117 from spin–orbit coupling in second variation with smearing, −0.005 from removing the smearing and +0.000 from the dipolar fields between the atoms (without a sample's shape). Half the change in each element's spin–orbit energy is Ni −0.058, Rh +0.164, Cu +0.006. That splits what two elements cause together equally between them, and would add up to the first part if second order were exact.", "Orbital moments are means over a site's atoms, projected on orthogonalised (Löwdin) atomic orbitals, in second variation, and positive where parallel to the atom's spin.", "The dipolar part is summed over the spin density of the run without spin–orbit coupling. It leaves out each atom's field on itself, taking an atom to be all the points that lie nearest to it.", "In its projected form, r²SCAN sees the spin density only along the direction that is being tested, so a tilt of the spins away from that direction has no exchange field. Symmetry lets the spins cant when they lie along some of these directions. The projected form leaves out the energy of that canting, which can exceed the whole anisotropy, and reverse its sign.", "The finest k-mesh has 4,096 points. The directions' energies are summed on it by tetrahedra, which have no smearing but converge more slowly with the k-mesh. The density, the spin and orbital moments and the elements' shares have a Gaussian smearing of 0.1 eV. The PAW data and the cutoff, of 528 eV, are the defaults of the DFT code.", "The remaining notes are on the crystal's structure and ground state.", "The ground state leaves out spin–orbit coupling, which is strong on Rh, and can change or remove the moments, and with them the order and any gap."]}, "run_times": {"this_property": ["r²SCAN single point (8 atoms, 512 k-points, spin-polarised): 20 s on 4 vCPUs (Intel Xeon).", "NumPy and SciPy, dipolar sum over the spin density: 3 s on 4 vCPUs (Intel Xeon).", "r²SCAN single point with force-theorem magnetic anisotropy, continued from the converged state, 2 runs (8 atoms, 512 k-points, spin-polarised): 46 s and 2.5 min (4,096-point k-mesh for the non-self-consistent bands) on 4 vCPUs (Intel Xeon).", "Together these used 14 vCPU-minutes."]}}